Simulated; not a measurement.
{"formula": "CuP4O11", "space_group": "P-1", "property": "relaxed structure and formation energy", "method": {"name": "r²SCAN", "program": "dft", "known_error": "On oxides and halides in our tests, it missed measured formation enthalpies by 0.07 eV per atom and volumes by 1% on average. Its competing phases and elements may have used one too. Put on one zero, their energies agreed within 0.13 meV per atom in nine of ten, but about one magnetic run in fifty ended in another state."}, "notes": ["The hull is built from a list of measured and predicted phases of these elements, in the same method. Most of those were relaxed by a learned potential and then loosely by DFT, which in a few left the potential's cell as it was.", "In our tests the cohesive energies of 22 transition metals missed by 0.4 eV per atom on average, and a compound carries its elements' errors in proportion.", "A label such as Cu1 counts that element's sites, in the structure's order.", "The formation energy is relative to fcc Cu, black P (measured enthalpies usually start from red P or else from white P, which lies higher) and O₂ molecules.", "Our list of phases has no other structure of this formula, so none was compared.", "r²SCAN can choose the wrong magnetic order, or give one to a crystal that really has none."], "caution": "Some of these results are doubtful; see the notes after them.", "values": {"formation_energy_eV_per_atom": -2.038, "energy_above_hull_meV_per_atom": 0, "cohesive_energy_eV_per_atom": 5.08, "band_gap_eV": 1.48, "gap_is_direct": true, "least_direct_gap_eV": 1.48, "density_g_per_cm3": 3.06, "volume_Å3_per_atom": 12.32, "magnetic_order": "ferromagnetic", "kind_of_order_is_decided_in_this_method": false, "net_moment_μB_per_formula_unit": 1.0, "dimensions_of_bonding": 3, "is_polar": false, "nearest_neighbours_Å": {"P–O": 1.45, "Cu–O": 1.94}, "neighbours": {"Cu1": "6 O (4 at 1.96 to 1.97 and 2 at 2.32 to 2.38 Å) [CuO₆ octahedron, uneven bonds, angles 84 to 100°]", "Cu2": "6 O (4 at 1.94 to 1.97, 1 at 2.21 and 1 at 2.54 Å) [CuO₆ octahedron, uneven bonds, angles 83 to 102°]", "P1, P2, P3, P4, P5, P6, P7 and P8": "4 O at 1.45 to 1.62 Å", "O1, O7 and O12": "1 P at 1.45 Å and 1 Cu at 2.21 to 2.38 Å (P–O–Cu 130 to 155°)", "O2, O4, O8, O9, O14, O15, O17 and O18": "1 P at 1.47 to 1.48 Å and 1 Cu at 1.94 to 1.97 Å (P–O–Cu 135 to 155°)", "O3, O5, O6, O10, O11, O13, O16, O19, O21 and O22": "2 P at 1.56 to 1.62 Å (128 to 144° apart)", "O20": "1 P at 1.45 Å and 1 Cu at 2.54 Å (P–O–Cu 114°)"}, "lowest_mixture_of_other_formulas": [{"formula": "CuP2O6", "space_group": "C2/c", "share_of_atoms": 0.562, "formation_energy_eV_per_atom": -1.973, "structure_is_from": "the Materials Project"}, {"formula": "P2O5", "space_group": "Pnma", "share_of_atoms": 0.438, "formation_energy_eV_per_atom": -2.118, "structure_is_from": "the Materials Project"}], "energy_above_that_mixture_meV_per_atom": -2}, "measured": ["Measured at an unlisted temperature: a = 9.193 Å, b = 9.248 Å, c = 10.516 Å, α = 69.74°, β = 70.79° and γ = 89.73° (Zeitschrift für Kristallographie 211, 551, 1996; COD 8104076). The relaxed volume is 0.3% larger. In the measured cell, the relaxed fractional coordinates put every atom within 0.11 Å of its measured place.", "Measured: volume 12.28 Å³/atom (diffraction)."], "structure": {"cell": {"a": 9.212, "b": 9.274, "c": 10.53, "alpha": 69.52, "beta": 70.53, "gamma": 89.46}, "sites": [["Cu", "2i", 0.227, 0.2733, 0.4994], ["Cu", "2i", 0.2551, 0.7734, 0.9842], ["P", "2i", 0.0924, 0.2385, 0.0953], ["P", "2i", 0.0937, 0.4528, 0.2514], ["P", "2i", 0.0944, 0.9019, 0.2367], ["P", "2i", 0.2381, 0.5845, 0.6125], ["P", "2i", 0.2554, 0.9195, 0.4371], ["P", "2i", 0.4103, 0.0937, 0.7143], ["P", "2i", 0.4189, 0.2364, 0.9296], ["P", "2i", 0.4503, 0.5808, 0.777], ["O", "2i", 0.0407, 0.7231, 0.9487], ["O", "2i", 0.0559, 0.198, 0.6879], ["O", "2i", 0.0731, 0.0797, 0.2224], ["O", "2i", 0.0788, 0.3522, 0.401], ["O", "2i", 0.0818, 0.5258, 0.7477], ["O", "2i", 0.1538, 0.3566, 0.1462], ["O", "2i", 0.1746, 0.0373, 0.4837], ["O", "2i", 0.1909, 0.6046, 0.1761], ["O", "2i", 0.1934, 0.9114, 0.0897], ["O", "2i", 0.1972, 0.8589, 0.3393], ["O", "2i", 0.2377, 0.24, 0.9611], ["O", "2i", 0.2549, 0.5307, 0.4948], ["O", "2i", 0.2485, 0.7674, 0.5705], ["O", "2i", 0.2924, 0.9581, 0.808], ["O", "2i", 0.3355, 0.6305, 0.8848], ["O", "2i", 0.3658, 0.536, 0.681], ["O", "2i", 0.3793, 0.2203, 0.5969], ["O", "2i", 0.3992, 0.323, 0.3154], ["O", "2i", 0.433, 0.9722, 0.3543], ["O", "2i", 0.4642, 0.1543, 0.0534], ["O", "2i", 0.4708, 0.1743, 0.8036], ["O", "2i", 0.4884, 0.4109, 0.8576]], "relaxed_in": "r²SCAN", "before_relaxation": {"source": "a measured one from the Crystallography Open Database", "space_group": "P-1", "cell": {"a": 9.193, "b": 9.248, "c": 10.516, "alpha": 69.74, "beta": 70.79, "gamma": 89.73}, "sites": [["Cu", "2i", 0.2277, 0.2731, 0.498], ["Cu", "2i", 0.2553, 0.775, 0.9836], ["P", "2i", 0.0938, 0.2337, 0.0945], ["P", "2i", 0.0942, 0.4508, 0.2488], ["P", "2i", 0.0945, 0.9008, 0.239], ["P", "2i", 0.2363, 0.5829, 0.6144], ["P", "2i", 0.2573, 0.9171, 0.4382], ["P", "2i", 0.411, 0.0979, 0.7137], ["P", "2i", 0.4213, 0.2392, 0.9276], ["P", "2i", 0.4478, 0.5823, 0.7767], ["O", "2i", 0.0384, 0.734, 0.9507], ["O", "2i", 0.0558, 0.1971, 0.6856], ["O", "2i", 0.0758, 0.0795, 0.2233], ["O", "2i", 0.0812, 0.3491, 0.3963], ["O", "2i", 0.0814, 0.5276, 0.7491], ["O", "2i", 0.1518, 0.3569, 0.1419], ["O", "2i", 0.1789, 0.0351, 0.4857], ["O", "2i", 0.1914, 0.6019, 0.1741], ["O", "2i", 0.1932, 0.9079, 0.094], ["O", "2i", 0.1965, 0.8576, 0.3416], ["O", "2i", 0.2398, 0.2347, 0.9628], ["O", "2i", 0.2494, 0.5264, 0.499], ["O", "2i", 0.2508, 0.7654, 0.5698], ["O", "2i", 0.2946, 0.9636, 0.81], ["O", "2i", 0.3331, 0.6357, 0.8797], ["O", "2i", 0.364, 0.5341, 0.6819], ["O", "2i", 0.3797, 0.2214, 0.5967], ["O", "2i", 0.4017, 0.3243, 0.315], ["O", "2i", 0.4337, 0.9697, 0.3535], ["O", "2i", 0.4715, 0.1578, 0.0476], ["O", "2i", 0.4738, 0.1824, 0.7993], ["O", "2i", 0.4839, 0.4146, 0.8609]]}}, "notes_on_the_results": {"notes": ["DFT reaches this structure both by itself and after a learned potential has taken the relaxation's first steps. No distortion of lower symmetry was looked for, except any that an order of spins or orbitals brings, so the crystal may be unstable against one.", "The lowest orders that were compared lie within 1 meV per magnetic atom of each other, so in this method the crystal would order only below about 10 K, if at all, unless other pairs of spins couple more strongly.", "Through its 6 O, each Cu shares corners with 6 P. Through its 4 O, each P shares corners with 1 to 2 Cu and 2 to 3 P (P–O–P 128 to 144°).", "The relaxed crystal is itself among the listed phases, one from the Materials Project, and the Materials Project or the COD lists a sample in its space group.", "The magnetic order is undecided, since the lowest states are too close to rank with confidence.", "The band gap is direct, at the zone-boundary point k = (0.5, −0.5, 0). Both edges of the gap belong to the minority spin. The valence bands are as high at the zone-boundary point k = (0.5, 0.5, 0.5), to within 0.01 eV. The conduction bands are as low at the zone-boundary point k = (0.5, 0, 0.5), to within 0.01 eV. Here k is in the reciprocal axes of the conventional cell.", "Without a U, the gap in r²SCAN of a compound with moments on an open d shell can be several times too narrow."]}, "run_times": {"relaxation_and_ground_state": ["The learned potential PET-MAD, first guess at the structure, which DFT may not use (64 atoms): 47 s on 4 vCPUs (AMD EPYC).", "r²SCAN single point, 47 runs: from 13 s (64 atoms, 12 k-points, light settings) to 4.5 min (128 atoms, 32 k-points, spin-polarised) on 16 vCPUs, summing to 41 min.", "r²SCAN relaxation, 2 runs (64 atoms, 12 k-points, spin-polarised): 34 s (6 steps) and 71 s (9 steps) on 16 vCPUs (AMD EPYC).", "r²SCAN single point with band energies, 2 runs (64 atoms, 4×4×4 k-mesh, bands at 68 k-points, spin-polarised): 2.4 to 4.9 min each on 16 vCPUs (AMD EPYC).", "Together these used 13 vCPU-hours."]}}